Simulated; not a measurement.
{"formula": "Ti2Mn2Rh2GeSi", "space_group": "P-4m2", "property": "electric field gradients and quadrupole couplings", "method": {"name": "r²SCAN", "program": "dft", "known_error": "In our tests on 74 crystals, 83 quadrupole couplings of various elements lay typically 10% from the measured ones, and within 25% four times in five, though small ones can be far off."}, "notes": ["The gradients are for atoms at rest. Vzz is the tensor's principal value of largest size. A coupling is the size of eQVzz/h, for the isotope's tabulated quadrupole moment Q (Stone, IAEA, INDC(NDS)-0833, 2021). A site's number counts its element's sites in the structure's order.", "The remaining notes are on the crystal's structure and ground state.", "In an intermetallic compound, boride, carbide or silicide of a transition metal, the gap in r²SCAN can be too wide as well as too narrow."], "values": {"sites": {"Ti1": {"Vzz_1e21_V_per_m2": -0.5, "asymmetry": 0.0, "isotope": "49Ti", "quadrupole_coupling_size_MHz": 2.99, "highest_NQR_line_MHz": 0.64}, "Ti2": {"Vzz_1e21_V_per_m2": 0.53, "asymmetry": 0.0, "isotope": "49Ti", "quadrupole_coupling_size_MHz": 3.19, "highest_NQR_line_MHz": 0.684}, "Mn": {"Vzz_1e21_V_per_m2": -0.075, "asymmetry": 0.16, "Vzz_axis": "at right angles to c", "isotope": "55Mn", "quadrupole_coupling_size_MHz": 0.6, "highest_NQR_line_MHz": 0.179}, "Rh": {"Vzz_1e21_V_per_m2": -0.94, "asymmetry": 0.75}, "Ge": {"Vzz_1e21_V_per_m2": 0.165, "asymmetry": 0.0, "isotope": "73Ge", "quadrupole_coupling_size_MHz": 0.781, "highest_NQR_line_MHz": 0.13}, "Si": {"Vzz_1e21_V_per_m2": -0.038, "asymmetry": 0.0}}}, "structure": {"cell": {"a": 4.169, "c": 5.904}, "sites": [["Ti", "1a", 0, 0, 0], ["Ti", "1c", 0.5, 0.5, 0.5], ["Mn", "2g", 0, 0.5, 0.2532], ["Rh", "2g", 0, 0.5, 0.7449], ["Ge", "1b", 0.5, 0.5, 0], ["Si", "1d", 0, 0, 0.5]], "relaxed_in": "r²SCAN", "starting_structure": "a calculated one from the Open Quantum Materials Database"}, "ground_state": {"method": "r²SCAN", "program": "dft", "energy_above_hull_meV_per_atom": 115, "magnetic_order": "none"}, "notes_on_the_results": {"notes": ["By Löwdin's projections, Mn's d orbitals hold 6.16 electrons, and dxy + dx²−y² − (dxz + dyz)/2 − dz² is +0.01, with z along the axis of Vzz. These counts move charge from anions to cations, so they compare only between sites with like neighbours, and to about 0.03 electron. A positive imbalance makes Vzz more positive, but uneven p orbitals, which aren't counted, often outweigh it."]}, "run_times": {"this_property": ["r²SCAN single point with electric field gradients (8 atoms, 392 k-points): 15 s on 4 vCPUs (AMD EPYC).", "r²SCAN single point (8 atoms, 392 k-points): 20 s on 4 vCPUs (AMD EPYC).", "Together these used 2.3 vCPU-minutes."]}}